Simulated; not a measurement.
{"formula": "Ti3GeC", "space_group": "Pnma", "property": "electric field gradients and quadrupole couplings", "method": {"name": "r²SCAN", "program": "dft", "known_error": "In our tests on 74 crystals, 83 quadrupole couplings of various elements lay typically 10% from the measured ones, and within 25% four times in five, though small ones can be far off."}, "notes": ["The gradients are for atoms at rest. Vzz is the tensor's principal value of largest size. A coupling is the size of eQVzz/h, for the isotope's tabulated quadrupole moment Q (Stone, IAEA, INDC(NDS)-0833, 2021). A site's number counts its element's sites in the structure's order."], "caution": "Some of these results are doubtful; see the notes after them.", "values": {"sites": {"Ti1": {"Vzz_1e21_V_per_m2": 1.76, "asymmetry": 0.35, "Vzz_axis": "at 81° to its shortest bond (to C)", "isotope": "49Ti", "quadrupole_coupling_size_MHz": 10.5, "highest_NQR_line_MHz": 2.23}, "Ti2": {"Vzz_1e21_V_per_m2": 4.31, "asymmetry": 0.1, "Vzz_axis": "at 81° to its shortest bond (to C)", "isotope": "49Ti", "quadrupole_coupling_size_MHz": 25.7, "highest_NQR_line_MHz": 5.51}, "Ti3": {"Vzz_1e21_V_per_m2": 4.31, "asymmetry": 0.92, "Vzz_axis": "at 86° to its shortest bond (to C)", "isotope": "49Ti", "quadrupole_coupling_size_MHz": 25.8, "highest_NQR_line_MHz": 5.02}, "Ge": {"Vzz_1e21_V_per_m2": 6.93, "asymmetry": 0.7, "isotope": "73Ge", "quadrupole_coupling_size_MHz": 32.8, "highest_NQR_line_MHz": 5.25}, "C": {"Vzz_1e21_V_per_m2": -0.58, "asymmetry": 0.37}}}, "structure": {"cell": {"a": 7.257, "b": 3.196, "c": 11.879}, "sites": [["Ti", "4c", 0.0231, 0.25, 0.1024], ["Ti", "4c", 0.1697, 0.25, 0.5014], ["Ti", "4c", 0.2939, 0.25, 0.7928], ["Ge", "4c", 0.4192, 0.25, 0.1729], ["C", "4c", 0.1576, 0.25, 0.9456]], "relaxed_in": "r²SCAN", "starting_structure": "a guess, made by putting other elements into another crystal's structure, and relaxing or resizing it with learned potentials"}, "ground_state": {"method": "r²SCAN", "program": "dft", "energy_above_hull_meV_per_atom": 0, "magnetic_order": "none"}, "notes_on_the_results": {"notes": ["At Ge and C, a coarser mesh of k-points may change the gradient by up to a quarter, or by 0.04 × 10²¹ V/m² where it is small.", "Where the asymmetry is near 1, Vzz's sign and axis say little."]}, "run_times": {"this_property": ["r²SCAN single point with electric field gradients, 2 runs (20 atoms): 15 s (330 k-points) and 16 s (672 k-points) on 16 vCPUs."]}}